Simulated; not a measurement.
{"material": "amorphous Y₀.₈Pr₀.₂O₁.₅ on Si", "family": "amorphous insulators on silicon, germanium and other cubic channels", "design": {"channel": "Si", "host": "Y", "guest": "Pr", "share": 0.2, "nitrogen": 0}, "what": "one cell of amorphous Y₀.₈Pr₀.₂O₁.₅", "formula": "Pr8Y32O60", "method": "Quenched from the melt with the learned potential PET-MAD, which also gave the vibrations, and relaxed with its cell in r²SCAN (our DFT code). The gap with vibrations is from one snapshot, so its difference from the gap at rest is noisy. A gap is at Γ. It passes over one filled level for every 20 anions, and up to as many empty ones that are spread over fewer than ten atoms. The optical permittivity is from r²SCAN in VASP.", "check_against_measurements": {"summary": "This method failed its check, against internal photoemission from one group on 12 channels and photoemission from seven groups on silicon. Between channels, a change in the insulator's conduction edge over the channel's valence edge was 0.68 eV off (root mean square), where 0.5 was allowed and predicting no change gives 0.70. A change of insulator was 0.69 eV off for electrons, against 0.64, and 0.87 for holes, against 0.92. Without silica, both were about twice as far off as predicting no change. Against internal photoemission, the conduction edges of insulators other than silica lay 0.5 eV too low on silicon, on average, and 0.5 eV too high on germanium. Barriers for holes were 0.7 eV too high on average, and Al₂O₃'s and HfO₂'s on silicon 0.9 to 2.3 eV too high. Nine of the alloy channels weren't compared, SiGe among them. The channel's gap, which the barrier for electrons subtracts, is unchecked, as are the density, the permittivity and the bonds.", "properties": {}}, "known_limit": "Where our DFT code holds a lanthanide's 4f shell in the core, it uses pslibrary's PAW files with an added f projector. That projector was set by agreement with VASP, so a repeat in VASP isn't wholly independent.", "caveats": ["The learned potential treated Pr as La. DFT has Pr with its 4f shell in the core, so the edges leave out any 4f levels.", "By our own rule, a cell is partly crystallised if its cations' strongest Bragg peak is over half a perfect crystal's. Glassy ones have 0.15 to 0.4 of it, and some lie between.", "The hybrid's gaps of these glasses can miss those of real films by about 2 eV either way. Silica's is 9.9 eV against a measured 8.9 (Afanas'ev and Stesmans, 2000)."], "quench_ps": 13.8, "partly_crystallised": false, "density_g_cm3": 5.265, "optical_permittivity_zz": 3.871, "gap_ev": {"r2scan": 4.208, "hse06": 5.182, "dielectric_dependent_pbe0": 5.988, "dielectric_dependent_pbe0_with_vibrations": 5.575}, "cations": {"Pr": {"anions_around": 6.25, "median_bond_angstrom": 2.451}, "Y": {"anions_around": 6.219, "median_bond_angstrom": 2.294}}, "largest_force_left_ev_angstrom": 0.02, "structure_from_learned_potential": {"lattice_angstrom": [[11.631, 0.0, 0.0], [0.0, 11.631, 0.0], [0.0, 0.0, 11.631]], "sites_fractional": [["Y", 0.0329, 0.4392, 0.4547], ["Y", 0.5992, 0.8012, 0.8647], ["O", 0.5513, 0.3511, 0.6364], ["Pr", 0.6352, 0.0293, 0.6631], ["Pr", 0.8063, 0.3769, 0.8746], ["O", 0.0009, 0.2143, 0.862], ["Y", 0.2642, 0.654, 0.4018], ["Pr", 0.051, 0.6104, 0.8981], ["O", 0.6226, 0.4306, 0.9222], ["O", 0.7016, 0.1215, 0.5014], ["Y", 0.762, 0.5344, 0.334], ["O", 0.1214, 0.5417, 0.3124], ["Y", 0.9854, 0.7259, 0.3633], ["Y", 0.3371, 0.0765, 0.0725], ["O", 0.6827, 0.3845, 0.4204], ["O", 0.9092, 0.4034, 0.3025], ["O", 0.6296, 0.1772, 0.2151], ["Y", 0.4455, 0.7736, 0.1338], ["O", 0.733, 0.8713, 0.7393], ["O", 0.779, 0.2295, 0.0274], ["Y", 0.0615, 0.2818, 0.6904], ["Y", 0.3326, 0.9807, 0.6297], ["Y", 0.6151, 0.0199, 0.0981], ["O", 0.7515, 0.1889, 0.757], ["O", 0.1788, 0.4881, 0.0528], ["O", 0.6052, 0.6736, 0.7178], ["O", 0.6282, 0.7085, 0.1858], ["O", 0.8862, 0.6361, 0.2153], ["Y", 0.0826, 0.1623, 0.2527], ["O", 0.7031, 0.9317, 0.2445], ["Y", 0.2497, 0.5146, 0.6872], ["O", 0.1962, 0.14, 0.6673], ["Pr", 0.5324, 0.1227, 0.3794], ["O", 0.5506, 0.9065, 0.5079], ["Pr", 0.7858, 0.6656, 0.6105], ["Y", 0.1199, 0.3264, 0.9638], ["Y", 0.6348, 0.5749, 0.0518], ["Y", 0.8138, 0.7968, 0.135], ["O", 0.9319, 0.3209, 0.5717], ["Y", 0.613, 0.7965, 0.3587], ["O", 0.9546, 0.8746, 0.2364], ["O", 0.4143, 0.5627, 0.6091], ["Y", 0.0032, 0.4905, 0.1674], ["Y", 0.5101, 0.451, 0.4721], ["Y", 0.5549, 0.4942, 0.7525], ["Y", 0.12, 0.8527, 0.1255], ["O", 0.4167, 0.7656, 0.3224], ["O", 0.3765, 0.426, 0.8287], ["O", 0.8997, 0.5767, 0.4695], ["O", 0.498, 0.1534, 0.9719], ["O", 0.1461, 0.616, 0.552], ["O", 0.6152, 0.6311, 0.4665], ["O", 0.1968, 0.0173, 0.2075], ["O", 0.744, 0.7061, 0.9603], ["O", 0.1825, 0.3765, 0.5809], ["O", 0.158, 0.2809, 0.3695], ["O", 0.483, 0.9023, 0.9961], ["Y", 0.2764, 0.2331, 0.5033], ["Pr", 0.2851, 0.4027, 0.2386], ["O", 0.2144, 0.9548, 0.9791], ["O", 0.169, 0.7838, 0.2978], ["Y", 0.3163, 0.824, 0.8832], ["O", 0.1067, 0.4328, 0.8005], ["O", 0.2772, 0.7359, 0.0572], ["O", 0.4493, 0.8599, 0.7429], ["O", 0.4896, 0.6701, 0.9538], ["Y", 0.4117, 0.233, 0.8214], ["Y", 0.3382, 0.5541, 0.973], ["O", 0.2039, 0.9029, 0.7461], ["O", 0.4272, 0.2868, 0.4112], ["O", 0.7539, 0.9483, 0.9865], ["O", 0.3587, 0.2416, 0.1561], ["O", 0.3745, 0.5162, 0.3604], ["O", 0.9862, 0.772, 0.0109], ["O", 0.2524, 0.1909, 0.9193], ["O", 0.2387, 0.6559, 0.8214], ["O", 0.294, 0.8162, 0.5288], ["O", 0.965, 0.9825, 0.8382], ["Y", 0.8728, 0.8287, 0.8618], ["Y", 0.8395, 0.1055, 0.8994], ["O", 0.9625, 0.7113, 0.7417], ["O", 0.944, 0.4672, 0.9842], ["O", 0.0033, 0.8605, 0.5], ["O", 0.7515, 0.4711, 0.7039], ["Y", 0.108, 0.7845, 0.6287], ["O", 0.7942, 0.7794, 0.4126], ["Y", 0.7406, 0.3055, 0.5829], ["Y", 0.1338, 0.0531, 0.8378], ["Y", 0.8017, 0.2699, 0.2143], ["Pr", 0.544, 0.3138, 0.0897], ["O", 0.0514, 0.2933, 0.1321], ["O", 0.4477, 0.9809, 0.2142], ["O", 0.7024, 0.4392, 0.1691], ["O", 0.3356, 0.0605, 0.4559], ["Pr", 0.8521, 0.9761, 0.394], ["O", 0.9076, 0.1339, 0.2928], ["O", 0.4463, 0.4898, 0.11], ["Y", 0.4796, 0.7403, 0.5932], ["Y", 0.3036, 0.918, 0.3426], ["O", 0.4525, 0.1128, 0.6883]]}, "structure_after_r2scan": {"lattice_angstrom": [[11.366, 0.206, 0.006], [0.206, 11.894, 0.243], [0.006, 0.243, 11.516]], "sites_fractional": [["Y", 0.0317, 0.4357, 0.459], ["Y", 0.5959, 0.7913, 0.865], ["O", 0.5358, 0.345, 0.6511], ["Pr", 0.6364, 0.0207, 0.6544], ["Pr", 0.8416, 0.3841, 0.8706], ["O", 0.0001, 0.2181, 0.8721], ["Y", 0.272, 0.6533, 0.4056], ["Pr", 0.0479, 0.6164, 0.9067], ["O", 0.6476, 0.4422, 0.9248], ["O", 0.7085, 0.1116, 0.4923], ["Y", 0.7557, 0.5318, 0.3404], ["O", 0.1268, 0.5349, 0.3146], ["Y", 0.985, 0.7216, 0.3706], ["Y", 0.326, 0.0808, 0.0659], ["O", 0.6772, 0.3887, 0.4351], ["O", 0.9094, 0.4041, 0.3134], ["O", 0.6396, 0.1783, 0.2085], ["Y", 0.4592, 0.743, 0.133], ["O", 0.7272, 0.8597, 0.7347], ["O", 0.7779, 0.2472, 0.015], ["Y", 0.072, 0.2821, 0.7012], ["Y", 0.3317, 0.9778, 0.6251], ["Y", 0.6082, 0.0226, 0.0996], ["O", 0.7298, 0.1747, 0.7506], ["O", 0.1649, 0.4877, 0.0505], ["O", 0.6018, 0.6664, 0.7251], ["O", 0.6454, 0.694, 0.1949], ["O", 0.8851, 0.6387, 0.22], ["Y", 0.0993, 0.1721, 0.2441], ["O", 0.7018, 0.9279, 0.2454], ["Y", 0.2452, 0.516, 0.6922], ["O", 0.1865, 0.1314, 0.6553], ["Pr", 0.5346, 0.1228, 0.3724], ["O", 0.5402, 0.908, 0.5045], ["Pr", 0.7863, 0.6651, 0.6146], ["Y", 0.1386, 0.3154, 0.9793], ["Y", 0.6983, 0.5744, 0.0471], ["Y", 0.8155, 0.8056, 0.1333], ["O", 0.9336, 0.3195, 0.5873], ["Y", 0.6195, 0.7974, 0.3623], ["O", 0.9548, 0.8679, 0.2378], ["O", 0.4038, 0.5688, 0.5997], ["Y", 0.9978, 0.4929, 0.1711], ["Y", 0.5022, 0.448, 0.4769], ["Y", 0.5619, 0.4913, 0.7589], ["Y", 0.122, 0.8511, 0.13], ["O", 0.4255, 0.7729, 0.3172], ["O", 0.3778, 0.4267, 0.8321], ["O", 0.8978, 0.5738, 0.472], ["O", 0.4966, 0.1574, 0.978], ["O", 0.1422, 0.6198, 0.5508], ["O", 0.6171, 0.6342, 0.4752], ["O", 0.1927, 0.0092, 0.2058], ["O", 0.7549, 0.7313, 0.9615], ["O", 0.1944, 0.3752, 0.5904], ["O", 0.1539, 0.2842, 0.3739], ["O", 0.487, 0.8854, 0.0085], ["Y", 0.2774, 0.2283, 0.5062], ["Pr", 0.2866, 0.4027, 0.2493], ["O", 0.2149, 0.9566, 0.9778], ["O", 0.1738, 0.7792, 0.3016], ["Y", 0.3095, 0.8205, 0.8868], ["O", 0.0859, 0.4346, 0.8125], ["O", 0.2804, 0.7244, 0.0571], ["O", 0.4455, 0.856, 0.7459], ["O", 0.5073, 0.6487, 0.9686], ["Y", 0.4279, 0.2348, 0.806], ["Y", 0.3409, 0.5477, 0.9759], ["O", 0.1995, 0.9016, 0.7455], ["O", 0.4212, 0.2923, 0.3976], ["O", 0.761, 0.9626, 0.9904], ["O", 0.2472, 0.2358, 0.1282], ["O", 0.3903, 0.5284, 0.3445], ["O", 0.9943, 0.7819, 0.0062], ["O", 0.257, 0.1881, 0.8885], ["O", 0.2373, 0.6553, 0.8208], ["O", 0.295, 0.816, 0.529], ["O", 0.9549, 0.9984, 0.8166], ["Y", 0.8762, 0.8435, 0.8549], ["Y", 0.8314, 0.1141, 0.8985], ["O", 0.9618, 0.7146, 0.7429], ["O", 0.8927, 0.5159, 0.9957], ["O", 0.0102, 0.8643, 0.4947], ["O", 0.7503, 0.462, 0.7], ["Y", 0.1115, 0.7853, 0.6285], ["O", 0.7977, 0.7855, 0.4349], ["Y", 0.7397, 0.2988, 0.5919], ["Y", 0.13, 0.0515, 0.8301], ["Y", 0.8227, 0.2712, 0.2071], ["Pr", 0.5737, 0.3185, 0.0705], ["O", 0.0085, 0.3032, 0.1227], ["O", 0.4457, 0.0175, 0.2184], ["O", 0.7071, 0.4352, 0.1778], ["O", 0.3306, 0.0625, 0.4486], ["Pr", 0.8602, 0.9766, 0.3904], ["O", 0.9231, 0.1304, 0.2865], ["O", 0.4218, 0.4422, 0.1057], ["Y", 0.4778, 0.7386, 0.594], ["Y", 0.3076, 0.9201, 0.3408], ["O", 0.4492, 0.1096, 0.6772]]}, "run_times": ["r²SCAN and HSE06 on the channel's crystal in our DFT code (8 atoms): 26 s on 16 vCPUs (Intel Xeon).", "melt, quench and vibrations of the glass with PET-MAD, 6 runs (100 atoms): 2,038 to 2,684 s each on 4 vCPUs (AMD EPYC).", "r²SCAN relaxation of the glass in our DFT code, 6 runs (100 atoms): 202 to 702 s each on 16 vCPUs (AMD EPYC).", "levels of the glass in our DFT code, once with HSE06 and twice with dielectric-dependent PBE0, 6 runs (100 atoms): 234 to 413 s each on 16 vCPUs (AMD EPYC, Intel Xeon).", "melt and quench of the insulator on the channel with PET-MAD, 10 runs (214 atoms): 540 to 1,103 s each on 16 vCPUs (AMD EPYC, Intel Xeon).", "r²SCAN relaxation of the stack in our DFT code, 10 runs (214 atoms): 130 to 436 s each on 16 vCPUs (AMD EPYC, Intel Xeon)."]}